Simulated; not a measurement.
{"formula": "ScCo2P2", "space_group": "P-3m1", "property": "relaxed structure and formation energy", "method": {"name": "r²SCAN", "program": "dft", "known_error": "On compounds other than oxides and halides in our tests, it missed measured formation enthalpies by 0.06 eV per atom and volumes by 1.6% on average. Its competing phases and elements may have used any of our builds. Put on one zero, their energies agreed within 0.13 meV per atom in nine of ten, but about one magnetic run in fifty ended in another state."}, "notes": ["A learned potential took the relaxation's first steps, and DFT finished it. No distortion of lower symmetry was looked for, except any that an order of spins or orbitals brings, so the crystal may be unstable against one.", "The hull is built from a list of measured and predicted phases of these elements, in the same method. Most of those were relaxed by a learned potential and then loosely by DFT, which in a few left the potential's cell as it was.", "In our tests the cohesive energies of 22 transition metals missed by 0.4 eV per atom on average, and a compound carries its elements' errors in proportion.", "The states at the Fermi level are averaged over about 0.1 eV.", "The formation energy is relative to hcp Sc (ferromagnetic in r²SCAN, unlike the real metal; the moments lower that metal by about 40 meV per Sc atom), ferromagnetic fcc Co (lower in r²SCAN than its usual form) and black P (measured enthalpies usually start from red P or else from white P, which lies higher).", "r²SCAN puts the magnetic metals Cr, Fe and Co too low in energy beside many of their compounds, so one that has been made can seem unstable, most of all where that element is among its competing phases. In our tests, the formation energies of CoSb, Co₂P, Zr₂Co, HfCo₂, FeGe, FeSi and Cr₃Si lay about 0.1 to 0.2 eV per atom above measured ones, but those of Pt's alloys with Cr or Fe (CrPt₃, FePt, FePt₃ and Fe₃Pt) lay about as far below."], "values": {"formation_energy_eV_per_atom": -0.927, "energy_above_hull_meV_per_atom": 66, "cohesive_energy_eV_per_atom": 4.98, "band_gap_eV": 0.0, "states_at_fermi_level_per_eV_per_atom": 0.61, "unenhanced_sommerfeld_coefficient_mJ_per_K2_per_mol_of_atoms": 1.44, "density_g_per_cm3": 5.37, "volume_Å3_per_atom": 13.9, "magnetic_order": "none", "dimensions_of_bonding": 3, "is_polar": false, "nearest_neighbours_Å": {"Co–P": 2.17, "Sc–P": 2.68}, "neighbours": {"Sc": "6 P at 2.68 Å, 6 Co at 3.03 Å and 6 Sc at 3.65 Å [ScP₆ octahedron, angles 86 to 94°]", "Co": "4 P (3 at 2.17 and 1 at 2.18 Å), 3 Co at 2.69 Å and 3 Sc at 3.03 Å [CoP₄ tetrahedron, angles 104 to 115°]", "P": "4 Co (3 at 2.17 and 1 at 2.18 Å) and 3 Sc at 2.68 Å"}, "lowest_mixture_of_other_formulas": [{"formula": "ScCo5P3", "space_group": "Pnma", "share_of_atoms": 0.675, "formation_energy_eV_per_atom": -0.786, "structure_is_from": "the Materials Project"}, {"formula": "ScP", "space_group": "Fm-3m", "share_of_atoms": 0.25, "formation_energy_eV_per_atom": -1.693, "structure_is_from": "the Materials Project"}, {"formula": "CoP2", "space_group": "P2_1/c", "share_of_atoms": 0.075, "formation_energy_eV_per_atom": -0.519, "structure_is_from": "the Materials Project"}], "energy_above_that_mixture_meV_per_atom": 66}, "structure": {"cell": {"a": 3.652, "c": 6.018}, "sites": [["Sc", "1a", 0, 0, 0], ["Co", "2d", "1/3", "2/3", 0.3615], ["P", "2d", "1/3", "2/3", 0.7241]], "relaxed_in": "r²SCAN", "before_relaxation": {"source": "a calculated one from the Alexandria database", "space_group": "P-3m1", "cell": {"a": 3.684, "c": 6.019}, "sites": [["Sc", "1a", 0, 0, 0], ["Co", "2d", "1/3", "2/3", 0.3597], ["P", "2d", "1/3", "2/3", 0.726]]}}, "notes_on_the_results": {"notes": ["Through its 6 P, Sc shares edges with 6 Sc and 6 Co, and corners with 12 Co. Through its 4 P, Co shares edges with 3 Sc and 3 Co, and corners with 6 Sc and 6 Co (Co–P–Co 115°).", "Another structure of this formula, one from OQMD in space group I4/mmm, lies 57 meV per atom below the crystal. That structure has a formation energy of −0.984 eV per atom and 12.7 Å³ per atom, and is listed with 5 atoms in its primitive cell. On its own mesh of k-points, that structure's gap is zero in r²SCAN (a full calculation may find another magnetic order, and a gap that differs by about 1 eV).", "No lower state came from starting with parallel or opposed spins."]}, "run_times": {"relaxation_and_ground_state": ["The learned potential PET-OMat, first guess at the structure, which DFT may not use (5 atoms): 11 s on 4 vCPUs (Intel Xeon).", "r²SCAN single point, 11 runs: from 7 s (5 atoms, 847 k-points, light settings) to 28 s (10 atoms, 450 k-points, spin-polarised, light settings) on 4 vCPUs (Intel Xeon), summing to 2.5 min.", "r²SCAN single point, 2 runs (10 atoms, 486 k-points, spin-polarised, light settings): 9 to 13 s each on 16 vCPUs.", "r²SCAN relaxation (5 atoms, 700 k-points, 5 steps): 13 s on 4 vCPUs (Intel Xeon).", "r²SCAN single point with band energies (5 atoms, 847 k-points, bands at 375 k-points): 12 s on 4 vCPUs (AMD EPYC).", "Together these used 18 vCPU-minutes."]}}